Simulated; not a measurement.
{"formula": "SrRhPdSb2", "space_group": "P4/nmm", "property": "orbital make-up of the electronic states", "method": {"name": "r²SCAN, with Löwdin's projections of the states", "program": "our DFT code", "known_error": "In our tests on 61 crystals, our DFT code and VASP agreed within 0.05 eV on a centre and 1 point on a share nine times in ten, but another choice of orbitals often changes a share by 10 to 60% of itself, and typically moves a centre by 0.1 eV, or by 0.3 for an early metal's d and 0.7 for a metal's p."}, "notes": ["Our DFT code projects the states on free atoms' orbitals, made orthogonal by Löwdin's method, and our own script averages over energy, so counts and shares are approximate.", "A shell's centre is the mean energy of the middle 80% of its filled states, over all its element's atoms, and its marks are the means around their 10% and 90% points. Its count includes its share of the bonds, so a formally empty shell has one too.", "Energies are from the Fermi level, and states are counted down to −12 eV, or −17 for Sb 5s and Sb 5p. A shell may have gaps between its marks, so its centre is a mean and needn't be a level. Weight in a distant band can pull a mark far out, and the centre too.", "Densities of states are of both spins, and are converged to about 5%, except beside narrow peaks and in dips. Those at the Fermi level are averaged over about 0.1 eV, so beside a steep edge they take in its tail.", "The rest of the states lies in shells that aren't named, such as most elements' outer s, or in no orbital, as between the atoms. Most metals' empty p shells aren't projected on, so their neighbours' counts and shares take in part of that weight.", "The empty d shell of Sr is projected on for the shares, and not for the counts.", "The d shell of Sr is wide enough to take in part of the neighbours' states, so its weight at the Fermi level can be too high.", "These states are calculated without spin–orbit coupling, which would split Sb 5p.", "The remaining notes are on the crystal's structure and ground state.", "The magnetic orders were compared without spin–orbit coupling, which is strong on Rh, and can change which is lowest."], "caution": "The crystal's structure or ground state is in some doubt; see the notes after the results.", "values": {"filled_shells": {"Rh 4d": {"electrons_per_atom": 8.6, "centre_eV": -2.62, "lower_mark_eV": -4.5, "upper_mark_eV": -1.2}, "Pd 4d": {"electrons_per_atom": 9.4, "centre_eV": -3.49, "lower_mark_eV": -5.0, "upper_mark_eV": -1.8}, "Sb 5s": {"electrons_per_atom": 1.7, "centre_eV": -9.92, "lower_mark_eV": -11.4, "upper_mark_eV": -4.1}, "Sb 5p": {"electrons_per_atom": 3.6, "centre_eV": -3.63, "lower_mark_eV": -5.7, "upper_mark_eV": -0.8}}, "states_at_the_fermi_level_per_eV_per_atom": 0.55, "mean_states_per_eV_per_atom_in_ranges_from_the_fermi_level": {"−1.5 to 0 eV": 0.49, "−0.3 to 0 eV": 0.45, "0 to 0.3 eV": 0.63, "0 to 1.5 eV": 0.44}, "shares_at_the_fermi_level_percent": {"Rh 4d": 34, "Sb 5p": 33, "Sr 4d": 14, "Pd 4d": 8, "Sb 5s": 4, "the rest": 7}, "states_at_the_fermi_level_per_eV_per_atom_of_its_element": {"Sr 4d": 0.39, "Rh 4d": 0.94, "Pd 4d": 0.22, "Sb 5s": 0.052, "Sb 5p": 0.45}}, "structure": {"origin_choice": 2, "cell": {"a": 4.578, "c": 10.896}, "sites": [["Sr", "2c", 0.25, 0.25, 0.2442], ["Rh", "2a", 0.75, 0.25, 0], ["Pd", "2c", 0.25, 0.25, 0.6356], ["Sb", "2b", 0.75, 0.25, 0.5], ["Sb", "2c", 0.25, 0.25, 0.8784]], "relaxed_in": "r²SCAN", "starting_structure": "a calculated one from the Open Quantum Materials Database"}, "ground_state": {"method": "r²SCAN", "program": "our DFT code", "energy_above_hull_meV_per_atom": 32, "magnetic_order": "antiferromagnetic", "kind_of_order_is_decided_in_this_method": false}, "notes_on_the_results": {"notes": ["Within 1.5 eV of the Fermi level the density of states, per eV and atom and averaged over about 0.1 eV, is highest (0.70) at the lower end of that range. Within 1.5 eV of the Fermi level it is lowest (0.31) at the upper end of that range.", "The remaining notes are on the crystal's structure and ground state.", "The crystal lies 32 meV per atom above another structure of this formula, one from OQMD in space group P4/nmm too but with its atoms arranged differently.", "The magnetic order is undecided, since the lowest states are too close to rank with confidence. Only some starts reach its moments, and DFT often gives such a metal moments that the real one lacks, so this one's may not be real."]}, "run_times": {"this_property": ["Our DFT code, r²SCAN single point with density of states, 6 runs (20 atoms, 588-point k-mesh for the density of states, spin-polarised): from 5.3 min (432 k-points) to 15 min (192 k-points) on 16 vCPUs, summing to 52 min.", "Of these, the runs added for the analysis of the shells (methods run: r²SCAN) used 7.0 vCPU-hours.", "Of these, the runs added for the analysis of the Fermi level (methods run: r²SCAN) used 6.9 vCPU-hours.", "A calculation may also rest on runs that weren't added for it."]}}